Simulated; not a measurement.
{"reaction": "[VO(H₂O)₅]²⁺ + C₂O₄²⁻ ⇌ [VO(C₂O₄)(H₂O)₃] + 2 H₂O", "what": "Binding of C₂O₄²⁻, to give V(IV) with 1 × oxalate, at a net charge of 0", "ligand": {"name": "oxalate", "as_a_neutral_molecule": "C₂H₂O₄", "SMILES_without_its_movable_protons,_and_with_its_donors_numbered": "[O-:1]C(=[O:2])C([O-:3])=[O:4]"}, "about": "An equilibrium in water at 25 °C and infinite dilution, of the sort that decides what wet etches, cleans and polishes dissolve and keep in solution. A complex here has one central atom, and is given in its lowest form found, with whatever number of bound waters that has. Ions and ligands are crossed to fill series, so many of these species would really precipitate, polymerise or react further, or form too slowly to be seen, and none of that is considered.", "series": ["Binding of C₂O₄²⁻, to give M(IV) with 1 × oxalate, at a net charge of 0", "Binding of L, with a charge of −2, to give V(IV) with 1 × L, at a net charge of 0", "Binding of C₂O₄²⁻, to give V(IV) with n × oxalate, at a net charge of +2 − 2n"], "method": {"solvent": "There are two models of the water, both inside a continuum. The fuller one gives each solute 12 explicit outer waters, beyond any that are bound to its centre. The other has no outer waters. The continuum has no hydrogen bonds, and hydrates small or highly charged ions too weakly, so without outer waters a reaction that neutralises charge is often too favourable by many powers of ten.", "structures": "The learned potential OrbMol-v2, with a cheap continuum and corrections from DFT, searched the number of bound waters, the donors, the protons' places, the shape and the conformation. The lowest forms were then relaxed in B3LYP-D4 by PySCF, in C-PCM water with SMD's radii, with def2-SVP on H to F, def2-TZVP on heavier atoms (less the main groups' f functions), and diffuse functions on N, chalcogens and halogens. They were ranked by their free energy in ωB97M-V, the main method, less 8 kJ/mol for each bound water, which is our estimate of its gain from outer waters. The lowest was given outer waters, as were any close second and any likely form with one or two more bound waters, which may last only among outer ones. The lowest of those was then taken, by that method and the potential's vibrations, or by DFT's own where those were in doubt. It's used in every method. The model with no outer waters uses the form from which that cluster was begun, which needn't be its own lowest. Except under its clusters, a species is described below as it is with no outer waters.", "outer_waters": "The learned potential searched about 250 arrangements of the outer waters on that form, and B3LYP-D4 relaxed the whole of the likeliest cluster in which the solute keeps its protons and ligands. Its vibrations are from one-sided differences of DFT's forces, less the potential's estimate of their anharmonic error. A solute X has the chemical potential of X(H₂O)₁₂, less that of (H₂O)₁₂ at a twelfth of the liquid's concentration. One minimum so stands for the liquid's many arrangements. Bound waters may come off as it relaxes, which leaves more than 12 outer ones, and those further ones are subtracted at water's own chemical potential. The solute's conformation isn't searched again among the waters, so it may keep an inner hydrogen bond that they would really open. A free ligand, or an ion with only water's ligands, usually has the mean of two or three independent searches. Any CCSD(T) value with outer waters is ωB97M-V's, plus what CCSD(T) changes in the reaction without them, in which each proton is for this counted as H₃O⁺ less H₂O. There is none if a species has another form among the waters.", "free_energies": "All methods share the terms for nuclear motion: a rigid rotor with B3LYP-D4's unscaled harmonic vibrations, from differences of its forces, with Grimme's free-rotor entropy for modes under about 100 cm⁻¹. Small imaginary wavenumbers, which waters' nearly free turns often give, count as real. The terms include the spin's multiplicity and the symmetry number, which for a complex and its clusters is that of its donors on the nearest ideal polyhedron, halved if it's chiral and its ligand isn't. A linear complex has the whole molecule's, if that is larger. Other forms, conformers and orbital degeneracy aren't counted. Solutes are at 1 mol/L, and water is the pure liquid.", "energies": "Final energies are single points by PySCF, in the def2-TZVPD basis with density fitting, in SMD's continuum of water at 25 °C, with SMD18's radii for Br and I and at least 2 Å for each metal. Elements past Kr have def2's scalar-relativistic core potentials, and there is no other relativity, no spin–orbit coupling and no counterpoise correction. The second continuum is C-PCM, with 1.2 times the van der Waals radii (1.32 Å for H, and at least 2.4 Å for metals) and no surface tensions. The values in a vacuum are on the same structures. There most ions with two or more negative charges don't bind their last electrons, which only the basis holds in. Open shells are unrestricted. Several fillings of the centre's open shell were tried where its levels lie close.", "water": "With outer waters, a water molecule's chemical potential is the step from (H₂O)₁₂ to (H₂O)₁₃, by the means of about 16 searches of each. Without them, it's that of one molecule in the continuum, at 55.34 mol/L.", "properties": "Charges, spins and Wiberg's bond orders are of ωB97M-V's orbitals in SMD, in intrinsic atomic orbitals that are built on the free atoms' Hartree–Fock orbitals. The frontier levels are that calculation's too, where the lowest empty one is often a diffuse state, and the dipole is about the centre of mass.", "tests": "Of 464 species that were searched again with twice the starts, 13 came out over 14 kJ/mol lower with outer waters, which is 2.5 powers of ten in a constant, and 13 as much higher. The largest fall was 25 kJ/mol. Of 925 searches of outer waters on ions that had several, 1 ended over 25 kJ/mol above their middle one, or the lower of two. Such a stray is left out, but wouldn't be noticed in a complex with a ligand, which nearly always has only one. In 189 reactions with no outer waters, ωB97M-V/def2-QZVPPD was 2.9 kJ/mol from the main method on average (4.2% of their free energies' mean size). In 189 reactions with no outer waters, ωB97M-V by Psi4 was 0.9 kJ/mol from the main method on average (1.3% of their free energies' mean size).", "runs": "The runs below include those on rival forms, whose warnings needn't apply to the forms that are used."}, "doubts": ["Some of these results are doubtful; see the notes after them."], "results": [{"model": "with 12 outer waters", "equation": "[VO(H₂O)₅]²⁺ + C₂O₄²⁻ ⇌ [VO(C₂O₄)(H₂O)₃] + 2 H₂O", "known_error": "Against 553 binding constants that were measured, or follow from measured constants, ωB97M-V's values with 12 outer waters were 2.5 powers of ten off on average (50% of their mean size), with a mean error of +1.8. The other methods' average misses were: PBE0-D3(BJ) 3.3, r²SCAN-D4 2.9, CCSD(T) 2.5 (on 131). Between like-charged cases that differ only in the ion or the ligand, the 2741 changes were off by 67% of their measured mean size, and 92% of the 1754 of a power of ten or more had the right sign. Within one oxidation state, the 2708 changes were off by 67% of their measured mean size, and 92% of the 1736 of a power of ten or more had the right sign. The check of ωB97M-V, whose marks were 2 powers of ten, 50% and 85%, was missed. For the 172 with a ligand that we class, like this one, as binding by two donors, the mean error was +2.3, with a standard deviation of 1.8. For the 77 with this case's charges, the mean error was +2.1, with a standard deviation of 2.1. For the 6 with this ion, the mean error was +0.5, with a standard deviation of 1.4. For the 9 with this ligand, the mean error was +1.9, with a standard deviation of 1.5.", "scatter": "Independent searches of one solute's outer waters scatter by about 6 kJ/mol, which here is a standard deviation of about 1.3 in the value.", "log₁₀ K of binding": {"ωB97M-V": 11.1, "PBE0-D3(BJ)": 12.4, "r²SCAN-D4": 12.0}, "agreement": "The 3 methods agree in sign, and span 1.3, or 12% of ωB97M-V's value. They share the structures and the model of the water, whose errors aren't in that spread."}, {"model": "with no outer waters", "equation": "[VO(H₂O)₅]²⁺ + C₂O₄²⁻ ⇌ [VO(C₂O₄)(H₂O)₃] + 2 H₂O", "known_error": "Against 553 binding constants that were measured, or follow from measured constants, ωB97M-V's values with no outer waters were 9.3 powers of ten off on average (185% of their mean size), with a mean error of +9.3. The other methods' average misses were: PBE0-D3(BJ) 10.0, r²SCAN-D4 10.1, LC-ωPBE-D3(BJ) 10.4, CCSD(T) 9.1 (on 188). Between like-charged cases that differ only in the ion or the ligand, the 2741 changes were off by 121% of their measured mean size, and 93% of the 1754 of a power of ten or more had the right sign. Within one oxidation state, the 2708 changes were off by 120% of their measured mean size, and 93% of the 1736 of a power of ten or more had the right sign. The check of ωB97M-V, whose marks were 2 powers of ten, 50% and 85%, was missed. For the 172 with a ligand that we class, like this one, as binding by two donors, the mean error was +9.8, with a standard deviation of 4.6. For the 77 with this case's charges, the mean error was +10.2, with a standard deviation of 3.4. For the 6 with this ion, the mean error was +13.8, with a standard deviation of 3.5. For the 9 with this ligand, the mean error was +8.8, with a standard deviation of 1.9.", "log₁₀ K of binding": {"ωB97M-V": 21.8, "PBE0-D3(BJ)": 22.2, "r²SCAN-D4": 23.1, "LC-ωPBE-D3(BJ)": 21.8}, "agreement": "The 4 methods agree in sign, and span 1.3, or 6% of ωB97M-V's value. They share the structures and the model of the water, whose errors aren't in that spread.", "in_another_continuum": {"ωB97M-V in C-PCM": 31.6}}], "free_energy's_parts_kJ_per_mol": {"ωB97M-V energy in a vacuum": -1696.1, "ωB97M-V SMD solvation": 1582.5, "B3LYP-D4 nuclear motion, with spin and symmetry": -10.7, "total with no outer waters": -124.2, "ωB97M-V change to the model with outer waters": 60.7, "total with 12 outer waters": -63.5}, "species": [{"species": "[VO(H₂O)₅]²⁺", "spin": "doublet", "spins_tried": ["doublet"], "ωB97M-V_⟨S²⟩": 0.769, "coordination_number": 6, "shape": "octahedral", "opposite_each_other": ["H₂O and H₂O", "H₂O and H₂O", "H₂O and O"], "bonds_to_the_centre": [{"donor": "O", "B3LYP-D4_lengths_Å": [1.573], "ωB97M-V_bond_orders": [2.19]}, {"donor": "H₂O", "B3LYP-D4_lengths_Å": [2.045, 2.05, 2.056, 2.06, 2.234], "ωB97M-V_bond_orders": [0.35, 0.34, 0.34, 0.34, 0.18]}], "ωB97M-V_charges_e": {"V": 1.46, "H₂O, on average": 0.19, "O": -0.43}, "ωB97M-V_spin_on_the_centre": 1.16, "most_positive_proton": {"on": "O", "ωB97M-V_charge_e": 0.454, "B3LYP-D4_bond_length_Å": 0.973}, "ωB97M-V_levels_eV": {"highest filled": -10.952, "lowest empty": -0.241}, "ωB97M-V_dipole_D": 12.25, "ωB97M-V_SMD_solvation_energy_kJ_per_mol": -1002.0, "B3LYP-D4_zero_point_energy_kJ_per_mol": 335.9, "symmetry_number": 4, "searched": {"relaxations by the learned potential": 396, "constitutions ranked by DFT": 13, "forms that DFT began to relax": 12}, "other_forms": [{"form": "[VO(H₂O)₄]²⁺", "spin": "doublet", "shape": "square pyramidal", "donors": {"H₂O": 4, "O": 1}, "free_energy_above_it_with_no_outer_waters_kJ_per_mol": {"ωB97M-V": 27.4, "PBE0-D3(BJ)": 23.2, "r²SCAN-D4": 28.2, "LC-ωPBE-D3(BJ)": 22.7}}], "its_clusters_with_outer_waters": [{"hydrogen_bonds_given_to_the_outer_waters": 10, "hydrogen_bonds_taken_from_them": 0, "ωB97M-V_charge_on_them_e": 0.78, "B3LYP-D4_bonds_to_the_centre_Å": {"O": [1.588], "H₂O": [2.02, 2.03, 2.058, 2.071, 2.228]}, "ωB97M-V_chemical_potential_less_that_with_no_outer_waters_kJ_per_mol": -55.7}, {"hydrogen_bonds_given_to_the_outer_waters": 9, "hydrogen_bonds_taken_from_them": 1, "ωB97M-V_charge_on_them_e": 0.7, "B3LYP-D4_bonds_to_the_centre_Å": {"O": [1.583], "H₂O": [2.028, 2.031, 2.039, 2.042, 2.388]}, "ωB97M-V_chemical_potential_less_that_with_no_outer_waters_kJ_per_mol": -37.8}, {"hydrogen_bonds_given_to_the_outer_waters": 10, "hydrogen_bonds_taken_from_them": 2, "ωB97M-V_charge_on_them_e": 0.74, "B3LYP-D4_bonds_to_the_centre_Å": {"O": [1.584], "H₂O": [2.012, 2.02, 2.05, 2.074, 2.325]}, "ωB97M-V_chemical_potential_less_that_with_no_outer_waters_kJ_per_mol": -48.5}]}, {"species": "C₂O₄²⁻", "spin": "singlet", "ωB97M-V_most_negative_donor's_charge_e": -0.78, "ωB97M-V_levels_eV": {"highest filled": -8.676, "lowest empty": 1.176}, "ωB97M-V_dipole_D": 0.0, "ωB97M-V_SMD_solvation_energy_kJ_per_mol": -932.7, "B3LYP-D4_zero_point_energy_kJ_per_mol": 61.3, "symmetry_number": 4, "searched": {"relaxations by the learned potential": 176, "constitutions ranked by DFT": 1, "forms that DFT began to relax": 2}, "its_clusters_with_outer_waters": [{"hydrogen_bonds_given_to_the_outer_waters": 0, "hydrogen_bonds_taken_from_them": 8, "ωB97M-V_charge_on_them_e": -0.58, "ωB97M-V_chemical_potential_less_that_with_no_outer_waters_kJ_per_mol": -24.8}, {"hydrogen_bonds_given_to_the_outer_waters": 0, "hydrogen_bonds_taken_from_them": 8, "ωB97M-V_charge_on_them_e": -0.53, "ωB97M-V_chemical_potential_less_that_with_no_outer_waters_kJ_per_mol": -19.6}, {"hydrogen_bonds_given_to_the_outer_waters": 0, "hydrogen_bonds_taken_from_them": 8, "ωB97M-V_charge_on_them_e": -0.59, "ωB97M-V_chemical_potential_less_that_with_no_outer_waters_kJ_per_mol": -25.5}]}, {"species": "[VO(C₂O₄)(H₂O)₃]", "spin": "doublet", "spins_tried": ["doublet"], "ωB97M-V_⟨S²⟩": 0.765, "coordination_number": 6, "shape": "distorted octahedral", "opposite_each_other": ["H₂O and O", "H₂O and carboxyl O of C₂O₄", "H₂O and carboxyl O of C₂O₄"], "bonds_to_the_centre": [{"donor": "carboxyl O of C₂O₄", "B3LYP-D4_lengths_Å": [1.97, 1.976], "ωB97M-V_bond_orders": [0.46, 0.46]}, {"donor": "O", "B3LYP-D4_lengths_Å": [1.587], "ωB97M-V_bond_orders": [2.08]}, {"donor": "H₂O", "B3LYP-D4_lengths_Å": [2.078, 2.11, 2.298], "ωB97M-V_bond_orders": [0.3, 0.29, 0.16]}], "ωB97M-V_charges_e": {"V": 1.42, "C₂O₄": -1.37, "H₂O, on average": 0.16, "O": -0.53}, "ωB97M-V_spin_on_the_centre": 1.13, "most_positive_proton": {"on": "O", "ωB97M-V_charge_e": 0.446, "B3LYP-D4_bond_length_Å": 0.972}, "ωB97M-V_levels_eV": {"highest filled": -9.746, "lowest empty": 0.274}, "ωB97M-V_dipole_D": 24.88, "ωB97M-V_SMD_solvation_energy_kJ_per_mol": -290.5, "B3LYP-D4_zero_point_energy_kJ_per_mol": 274.7, "symmetry_number": 1, "searched": {"relaxations by the learned potential": 220, "constitutions ranked by DFT": 32, "forms that DFT began to relax": 9}, "other_forms": [{"form": "[VO(C₂O₄)(H₂O)₂]", "spin": "doublet", "shape": "square pyramidal", "donors": {"carboxyl O of C₂O₄": 2, "H₂O": 2, "O": 1}, "free_energy_above_it_with_no_outer_waters_kJ_per_mol": {"ωB97M-V": 2.3, "PBE0-D3(BJ)": -3.2, "r²SCAN-D4": 2.9, "LC-ωPBE-D3(BJ)": -2.1}}], "B3LYP-D4_harmonic_wavenumbers_cm⁻¹": "67 69 96 103 124 141 157 177 182 189 212 244 253 263 323 335 343 355 394 400 440 460 485 540 552 590 667 677 794 852 904 1028 1270 1385 1576 1583 1587 1708 1728 3730 3741 3756 3803 3816 3833", "B3LYP-D4_atoms_Å": "V 0.000 0.000 0.000; O -1.602 -0.655 -0.942; C -1.528 -1.842 -1.456; O -2.417 -2.407 -2.078; C -0.149 -2.528 -1.203; O 0.664 -1.787 -0.520; O 0.091 -3.652 -1.624; O -0.778 -1.248 1.766; O 1.533 0.250 1.429; O -1.197 1.394 0.969; O 0.706 0.972 -1.038; H -0.970 -0.800 2.605; H -0.244 -2.025 2.000; H 1.299 0.169 2.369; H 2.066 1.058 1.347; H -0.976 1.613 1.891; H -2.155 1.225 0.949", "its_clusters_with_outer_waters": [{"hydrogen_bonds_given_to_the_outer_waters": 6, "hydrogen_bonds_taken_from_them": 5, "ωB97M-V_charge_on_them_e": 0.24, "B3LYP-D4_bonds_to_the_centre_Å": {"carboxyl O of C₂O₄": [1.993, 2.01], "O": [1.596], "H₂O": [2.042, 2.045, 2.306]}, "ωB97M-V_chemical_potential_less_that_with_no_outer_waters_kJ_per_mol": -28.0}], "the_first_cluster's_B3LYP-D4_atoms_Å": "V 0.000 0.000 0.000; O -1.123 -1.102 -1.224; C -0.657 -2.251 -1.565; O -1.216 -3.059 -2.305; C 0.734 -2.565 -0.940; O 1.129 -1.659 -0.112; O 1.356 -3.580 -1.239; O -1.174 -1.234 1.555; O 0.900 0.643 1.717; O -1.539 1.320 0.265; O 0.829 0.949 -0.980; H -0.879 -1.079 2.481; H -1.104 -2.219 1.425; H 0.677 0.225 2.590; H 1.876 0.844 1.701; H -1.271 2.169 0.718; H -2.385 0.967 0.665; O 0.085 -0.629 3.901; H -0.234 -0.173 4.694; H 0.719 -1.338 4.202; O 1.790 -2.587 4.545; H 2.707 -2.274 4.550; H 1.743 -3.238 3.800; O 3.430 -3.994 0.570; H 3.944 -4.786 0.348; H 2.790 -3.879 -0.171; O -3.790 -2.196 -2.926; H -2.885 -2.532 -2.727; H -4.278 -2.962 -3.262; O -0.564 3.597 1.293; H 0.375 3.535 0.991; H -0.517 3.585 2.261; O 3.494 1.199 1.538; H 3.970 1.213 2.382; H 3.773 0.364 1.080; O 1.976 3.277 0.164; H 1.611 2.579 -0.417; H 2.603 2.777 0.721; O -0.901 -3.885 1.261; H -1.573 -4.381 1.751; H -0.044 -4.106 1.700; O 3.839 -1.087 0.121; H 4.170 -1.945 0.441; H 2.880 -1.265 0.000; O -5.072 -0.942 -0.843; H -5.773 -1.546 -0.555; H -4.599 -1.425 -1.566; O -3.614 0.021 1.280; H -4.121 -0.353 0.518; H -2.909 -0.636 1.470; O 1.530 -4.375 2.487; H 1.592 -5.284 2.817; H 2.264 -4.285 1.824"}], "notes_on_the_results": {"doubts": ["[VO(H₂O)₅]²⁺: In a cluster with outer waters: It has an imaginary wavenumber of 115i cm⁻¹, which was counted as real, so it may not be a minimum."]}, "run_times": ["a search by a learned potential (OrbMol-v2, with a cheap continuum), with single points by B3LYP-D4 in C-PCM water in PySCF, 4 runs (3 to 20 atoms): 18 to 168 s each on 8 vCPUs (AMD EPYC, Intel Xeon).", "relaxation of the likeliest forms by B3LYP-D4 in C-PCM water, in PySCF, 4 runs (17 to 20 atoms): 170 to 1,409 s each on 8 vCPUs (AMD EPYC).", "a search by a learned potential (OrbMol-v2, with a cheap continuum), with single points and forces by B3LYP-D4 in C-PCM water in PySCF (17 atoms): 227 s on 8 vCPUs (AMD EPYC).", "relaxation of the likeliest forms by B3LYP-D4 in C-PCM water, in PySCF, 2 runs (3 to 6 atoms): 17 to 27 s each on 4 vCPUs (AMD EPYC).", "vibrations by B3LYP-D4 in C-PCM water, in PySCF, 2 runs (3 to 6 atoms): 5 to 36 s each on 4 vCPUs (AMD EPYC).", "def2-TZVPD single points in PySCF, in four functionals in SMD water, and in ωB97M-V also in C-PCM and a vacuum, 11 runs (3 to 17 atoms): 11 to 956 s each on 4 vCPUs (AMD EPYC).", "vibrations by B3LYP-D4 in C-PCM water, in PySCF, 5 runs (14 to 17 atoms): 173 to 372 s each on 16 vCPUs (AMD EPYC, Intel Xeon).", "a search of outer waters by a learned potential (OrbMol-v2, with a cheap continuum), 7 runs (42 to 53 atoms): 415 to 1,381 s each on 32 vCPUs (AMD EPYC, Intel Xeon).", "relaxation with outer waters by B3LYP-D4 in C-PCM water, in PySCF, 7 runs (42 to 53 atoms): 591 to 2,362 s each on 16 vCPUs (AMD EPYC, Intel Xeon).", "vibrations with outer waters by B3LYP-D4 in C-PCM water, in PySCF, 15 runs (42 to 53 atoms): 1,340 to 3,254 s each on 32 vCPUs (AMD EPYC, Intel Xeon).", "def2-TZVPD single points in PySCF, in three functionals in SMD water, 6 runs (42 to 53 atoms): 539 to 1,956 s each on 16 vCPUs (AMD EPYC, Intel Xeon).", "a search by a learned potential (OrbMol-v2, with a cheap continuum), with single points and forces by B3LYP-D4 in C-PCM water in PySCF (20 atoms): 1,143 s on 16 vCPUs (AMD EPYC).", "def2-TZVPD single points in PySCF, in three functionals in SMD water (53 atoms): 1,200 s on 32 vCPUs (Intel Xeon)."]}